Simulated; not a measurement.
{"formula": "Sr3FeSn2O9", "space_group": "P-3m1", "property": "band gap", "method": {"name": "HSE06, without phonons or spin–orbit coupling", "program": "dft", "known_error": "In our tests HSE06 and r²SCAN disagreed on which magnets are half-metals, as on Co₂MnSi and Co₂FeSi, and we have no test of one spin's gap against measurement."}, "notes": ["HSE06 exaggerates a metal's splitting of the spins, and can make a half-metal of one that really has no such gap, or no moments.", "The calculation keeps the crystal's symmetry, so it could miss a gap that needs orbitals or charges to order, or atoms to pair.", "The remaining notes are on the crystal's structure and ground state.", "r²SCAN+U can choose the wrong magnetic order, or give one to a crystal that really has none."], "caution": "The crystal's structure or ground state is in some doubt; see the notes after the results.", "structure": {"cell": {"a": 5.646, "c": 6.941}, "sites": [["Sr", "1a", 0, 0, 0], ["Sr", "2d", "1/3", "2/3", 0.3413], ["Fe", "1b", 0, 0, 0.5], ["Sn", "2d", "1/3", "2/3", 0.8294], ["O", "3e", 0.5, 0, 0], ["O", "6i", 0.163, 0.837, 0.6599]], "relaxed_in": "r²SCAN+U (U = 2.5 eV on Fe)", "starting_structure": "a calculated one from the Alexandria database"}, "values": {"band_gap_eV": 0.0, "gap_of_one_spin_eV": 3.51, "sizes_of_the_largest_moments_within_atomic_spheres_μB": {"Fe": 3.61}}, "ground_state": {"method": "r²SCAN+U", "program": "dft", "energy_above_hull_meV_per_atom": 58, "band_gap_eV": 0.0, "band_gap_with_spin_orbit_eV": 0.0, "magnetic_order": "ferromagnetic", "kind_of_order_is_decided_in_this_method": false}, "notes_on_the_results": {"notes": ["It is a half-metal in HSE06: the minority spin has a gap of 3.51 eV, with the Fermi level about 0.9 eV above the gap's lower edge.", "In r²SCAN+U it is a half-metal too.", "The remaining notes are on the crystal's structure and ground state.", "The magnetic order is undecided, since the lowest states are too close to rank with confidence.", "The Fe ions lie on a symmetry axis and, by a rough count from the net moment, may have their d level partly filled, and no run started from a Jahn–Teller distortion that alternates from ion to ion. So r²SCAN+U could have missed a gap that needs such a distortion, or an order of the orbitals or charges.", "The ground state's Fermi level lies about 0.5 eV below a gap of about 1.6 eV, with 1 hole between them for every 15 atoms.", "The crystal comes out as a metal with its U, which suits insulators: a U favours moments, and an order of charges or orbitals that would open a gap can be missed."]}, "run_times": {"this_property": ["HSE06 single point with band energies, 2 runs (15 atoms, 100 k-points, bands at 4 k-points, spin-polarised): 2.9 to 3.3 min each on 16 vCPUs (AMD EPYC).", "PBEsol+U single point, 6 runs (15 atoms, 18 k-points, spin-polarised): 6 to 11 s each on 4 vCPUs (AMD EPYC), summing to 51 s.", "PBEsol+U search for the lowest filling of the orbitals (15 atoms, 18 k-points, spin-polarised, light settings): 5 s on 4 vCPUs (AMD EPYC).", "Together these used 1.7 vCPU-hours."]}}